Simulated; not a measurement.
{"formula": "Sc2ZrIr", "space_group": "Cmcm", "property": "Bader charges", "method": {"name": "r²SCAN, with Bader's analysis of the density", "program": "our DFT code", "known_error": "In our tests on over 100 crystals, our DFT code's and VASP's mean charges of an element differed by 0.01 e in the median, and by about 0.3 e at most, in perchlorates, where our DFT code's match a calculation with all the electrons."}, "notes": ["A Bader charge is not an oxidation state: in a salt it's usually smaller, and in an alloy it also counts how the atoms share the space.", "Our own script averages the atoms' charges, and gives any maximum of the density on a bond between two like atoms of a non-metal or metalloid to those atoms.", "Electrons between the atoms, as in an electride, count as an atom's unless the density has a maximum there.", "The values leave out spin–orbit coupling."], "structure": {"cell": {"a": 3.487, "b": 11.149, "c": 8.739}, "sites": [["Sc", "8f", 0, 0.1368, 0.0653], ["Zr", "4c", 0, 0.4372, 0.25], ["Ir", "4c", 0, 0.7546, 0.25]], "relaxed_in": "r²SCAN", "starting_structure": "a calculated one from the Alexandria database"}, "values": {"mean_charges_e": {"Sc": 1.35, "Zr": 0.22, "Ir": -2.92}, "mean_basin_volumes_Å3": {"Sc": 13.0, "Zr": 25.7, "Ir": 33.2}}, "ground_state": {"method": "r²SCAN", "program": "our DFT code", "energy_above_hull_meV_per_atom": 88, "magnetic_order": "none"}, "run_times": {"this_property": ["Our DFT code, r²SCAN single point with Bader charges (8 atoms, 576 k-points): 26 s on 4 vCPUs (Intel Xeon)."]}}